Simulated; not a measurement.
{"formula": "KNaMnO2", "space_group": "Cccm", "property": "magnetocrystalline anisotropy and orbital moments", "method": {"name": "r²SCAN with spin–orbit coupling, in the projected form, by second variation, without the spins' canting", "program": "dft", "known_error": "On insulators with first-row d³ or high-spin d⁵ ions in our tests, it missed the measured anisotropy by up to 0.35 meV per magnetic atom. On eight of those in the DFT code, second variation missed by up to 0.13 meV, which was half of that crystal's measured value, and gave the wrong sign for one with a tiny anisotropy. r²SCAN has no unique form for spins that can tilt. On 60 random magnets with small cells, in the DFT code but with older PAW data and coarser k-meshes, the spin–orbit part in its multicollinear form, which we trust less, differed from the projected form's by a median of 21%, and had the other sign for 6."}, "notes": ["Spin–orbit coupling is added to the collinear state by second variation. In r²SCAN the spin moments within atomic spheres are Mn ±3.82 μB. This calculation leaves out the U, so its moments and gap differ from the ground state's. Without spin–orbit coupling, and on a rough k-mesh, the gap is about 1.4 eV.", "The anisotropy is for 0 K, and includes the dipolar energy. We haven't tested the orbital moments against measurements.", "The remaining notes are on the crystal's structure and ground state.", "In our tests on oxides of divalent Mn or Ni, the gap in r²SCAN with a U was mostly too narrow, by up to 1.8 eV.", "r²SCAN+U can choose the wrong magnetic order, or give one to a crystal that really has none."], "caution": "Some of these results are doubtful; see the notes after them.", "structure": {"cell": {"a": 9.294, "b": 9.605, "c": 6.939}, "sites": [["K", "4a", 0, 0, 0.25], ["K", "4e", 0.25, 0.25, 0], ["Na", "8g", 0.3512, 0, 0.25], ["Mn", "8l", 0.1076, 0.7323, 0], ["O", "8h", 0, 0.3019, 0.25], ["O", "8l", 0.2216, 0.9152, 0]], "relaxed_in": "r²SCAN+U (U = 1.7 eV on Mn)", "starting_structure": "a calculated one from the Materials Project"}, "values": {"anisotropy_constant_MJ_per_m3": 0.017, "anisotropy_energy_meV_per_magnetic_atom": 0.0082, "easy_axis": "c", "hard_axis": "a", "direction_is_clear_of_the_known_error": false, "orbital_moments_μB": {"spins along c": {"Mn": 0.001}, "spins along b": {"Mn": 0.002}}}, "ground_state": {"method": "r²SCAN+U", "program": "dft", "energy_above_hull_meV_per_atom": 0, "magnetic_order": "antiferromagnetic"}, "notes_on_the_results": {"notes": ["In the calculated order, spins are opposed in all of the Mn–Mn pairs at 2.67 Å. The real crystal's pattern can be another.", "The easiest direction comes out as c. Spins along b cost 0.0082 meV per magnetic atom more, and along a, the hardest, 0.0705. The barrier between the first two is K = 0.0170 MJ/m³. K is less than semilocal functionals usually miss by in an insulator, so which direction is easier isn't settled.", "In meV per magnetic atom, the energy along b less that along c is made of +0.0241 from spin–orbit coupling in second variation and −0.0159 from the dipolar fields between the atoms (without a sample's shape). Half the change in each element's spin–orbit energy is K +0.0006, Na +0.0001, Mn +0.0287, O −0.0046. That splits what two elements cause together equally between them, and would add up to the first part if second order were exact.", "Orbital moments are means over a site's atoms, projected on orthogonalised (Löwdin) atomic orbitals, in second variation, and positive where parallel to the atom's spin.", "The dipolar part is summed over the spin density of the run without spin–orbit coupling. It leaves out each atom's field on itself, taking an atom to be all the points that lie nearest to it. With touching spheres as the atoms, it would be −0.0256 meV per magnetic atom, in place of −0.0159.", "In its projected form, r²SCAN sees the spin density only along the direction that is being tested, so a tilt of the spins away from that direction has no exchange field. Symmetry lets the spins cant when they lie along some of these directions. The projected form leaves out the energy of that canting, which can exceed the whole anisotropy, and reverse its sign. Second variation in the multicollinear form, which includes canting but can also give an ion a false anisotropy, above all one of spin ½, would make the whole energy along b less that along c +0.0063 meV per magnetic atom, in place of +0.0082.", "The finest k-mesh has 256 points, with a smearing of 0.05 eV. The directions are compared by their free energies at that smearing. The PAW data and the cutoff, of 594 eV, are the defaults of the DFT code."]}, "run_times": {"this_property": ["r²SCAN single point (20 atoms, 32 k-points, spin-polarised): 31 s on 4 vCPUs (Intel Xeon).", "NumPy and SciPy, dipolar sum over the spin density: 22 s on 4 vCPUs (Intel Xeon).", "r²SCAN single point with force-theorem magnetic anisotropy, continued from the converged state, 3 runs (20 atoms, 32 k-points, spin-polarised): from 85 s to 5.8 min (256-point k-mesh for the non-self-consistent bands) on 4 vCPUs (Intel Xeon), summing to 11 min.", "Together these used 49 vCPU-minutes."]}}